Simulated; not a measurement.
{"formula": "Mn2GeS4", "space_group": "Pnma", "property": "altermagnetism and spin splitting", "method": {"name": "r²SCAN", "program": "dft", "known_error": "Its classing of a given order agreed with a second analysis for all 137 antiferromagnets in our tests, and r²SCAN overstated the largest splitting by 40% in the one metal that we set against photoemission (Yang et al., arXiv:2405.12575)."}, "notes": ["In the calculated order, spins are parallel out to 3.92 Å, and opposed in all of the Mn1–Mn2 pairs at 4.55 Å and in all at 4.60 Å. An element's sites are numbered as they come in the structure. The real crystal's pattern can be another.", "A mean splitting is over a k-mesh with points where symmetry allows no splitting, which in our tests made it typically 5% too low, and can hide most of a small one.", "The search can miss an order that alternates from cell to cell, which would be no altermagnet. In our tests on 166 altermagnets that such a search had put below all other sorts of order, a missed one cut that lead by over 25% in a quarter of them, and lay below the altermagnet in two.", "The remaining notes are on the crystal's structure and ground state.", "r²SCAN can choose the wrong magnetic order, or give one to a crystal that really has none."], "caution": "The crystal's structure or ground state is in some doubt; see the notes after the results.", "values": {"is_altermagnet": true, "largest_spin_moment_within_a_sphere_μB": 4.34, "wave_type": "d", "mean_splitting_in_the_top_1_eV_of_filled_states_eV": 0.021, "mean_splitting_in_the_bottom_1_eV_of_empty_states_eV": 0.02, "largest_splitting_in_those_filled_states_eV": 0.167, "is_clearly_below_other_sorts_of_order": true, "best_other_order_less_best_altermagnet_meV_per_magnetic_atom": 6.5}, "measured": ["Measured: ordered moment 4.7 μB (orthorhombic, for Mn, 4.2 K)."], "structure": {"cell": {"a": 12.717, "b": 7.403, "c": 6.021}, "sites": [["Mn", "4a", 0, 0, 0], ["Mn", "4c", 0.2713, 0.25, -0.0067], ["Ge", "4c", 0.0895, 0.25, 0.4146], ["S", "4c", 0.0927, 0.25, 0.7789], ["S", "4c", 0.4298, 0.25, 0.2426], ["S", "8d", 0.1677, 0.0157, 0.2495]], "relaxed_in": "r²SCAN", "starting_structure": "a measured one from the Crystallography Open Database"}, "ground_state": {"method": "r²SCAN", "program": "dft", "energy_above_hull_meV_per_atom": 0, "magnetic_order": "antiferromagnetic"}, "notes_on_the_results": {"notes": ["It is an altermagnet, of d-wave type. No translation or inversion takes one spin's atoms to the other's, but a twofold screw rotation does. So the two spins' bands are split, with a sign that changes across two surfaces through Γ. Of the orders that were searched, the best that isn't an altermagnet lies 6.5 meV per Mn higher. That compares the best order of each sort on the structure and k-points of the search's rougher runs, and so leaves out what each gains by relaxing.", "The splittings leave out spin–orbit coupling, and are between each band and the same band of the other spin at its k-point. The largest splitting found in the top 1 eV of the filled states is 0.17 eV, between −1.04 and −0.87 eV from the valence top, at a point near k = (0.17, 0.5, 0.33). Bands are paired in order of energy, which understates a splitting where they cross. Here k is in the reciprocal axes of the conventional cell.", "The remaining notes are on the crystal's structure and ground state.", "The crystal's relaxation moved far from the starting structure.", "An atom of Mn has a shortest bond of 2.51 Å, against 2.28 in the starting structure. So it may have ended in a higher spin state than the real crystal's, and then the structure, moments and gap aren't the real one's.", "Without a U, the gap in r²SCAN of a compound with moments on an open d shell can be several times too narrow."]}}